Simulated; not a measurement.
{"material": "amorphous Al₀.₉Ba₀.₁O₁.₀₅N₀.₂₆ on 4H-SiC", "family": "amorphous insulators on GaN and silicon carbide", "design": {"channel": "4H-SiC", "host": "Al", "guest": "Ba", "share": 0.1, "nitrogen": 0.2}, "what": "one periodic stack of amorphous Al₀.₉Ba₀.₁O₁.₀₅N₀.₂₆ and 4H-SiC(0001), with two interfaces", "formula": "Al45Ba5C120H24N15O62Si120", "method": "Quenched from the melt with the learned potential PET-MAD, and partly relaxed in r²SCAN with the channel's inner planes held. The barriers use this stack's line-up, HSE06 edges for the channel, and dielectric-dependent PBE0 edges for the vibrating glass. The channel is two mirrored halves, whose backs are capped with hydrogen and face each other across a gap.", "check_against_measurements": {"summary": "Barriers for holes were compared with 18 photoemission values from three groups, mostly of simple oxides on GaN. A change of insulator within one group's values was 0.63 eV off, against 1.03 eV for predicting no change, but among the metal oxides alone it was hardly better than predicting no change. Barriers for electrons failed the same check (1.6 eV off, no better than no change), and oxynitrides, the interface's own dipole and the other properties are unchecked.", "properties": {"barrier for holes": {"bar": "missed, with an error in a change of 0.63 eV, where 0.5 was allowed and predicting no change gives 1.03", "least_change_taken_as_resolved": "0.65 eV"}}, "failed": {"barrier for electrons": "an error in a change of 1.63 eV, against a bar of 0.50 and 1.60 for predicting no change"}}, "known_limit": "Against 12 measured cases on GaN and SiC, ten of this method's conduction edges were within about 0.8 eV, as often high as low. MgO's was about 3 eV too low, and that of an oxide of Al and Ti 1.5 eV too high. So a change in the barrier for electrons between insulators was no better than predicting none.", "caveats": ["By our own rule, a cell is partly crystallised if its cations' strongest Bragg peak is over half a perfect crystal's. Glassy ones have 0.15 to 0.4 of it, and some lie between.", "The hybrid's gaps of these glasses can miss those of real films by about 2 eV either way. Silica's is 9.9 eV against a measured 8.9 (Afanas'ev and Stesmans, 2000), and MgO's barriers on GaN are 2.3 eV for holes and 0.1 for electrons, against a measured 1.2 and 2.8 (Supardan and colleagues, 2019)."], "against_photoemission": "This very pair wasn't compared. In the check's Al₂O₃ on 4H-SiC, the insulator's conduction edge over the channel's valence edge is 0.82 eV below one group's measured value, and the barrier for holes is 0.71 eV above one group's measured value. Nitrogen moves the valence edge, and this design may miss by another amount.", "quench_ps": 13.8, "partly_crystallised": false, "strongest_bragg_peak_of_the_cations": 0.2, "barriers_ev": {"electrons": 0.359, "holes": 1.92}, "r2scan_gap_at_one_k_point_ev": 1.437, "largest_force_left_ev_angstrom": 0.218, "structure_from_learned_potential": {"lattice_angstrom": [[9.228, 5.328, 0.0], [-9.228, 5.328, 0.0], [0.0, 0.0, 47.218]], "sites_fractional": [["Si", 0.0013, 0.5023, 0.5756], ["Si", 0.1713, 0.8378, 0.5821], ["Si", 0.0017, 0.9985, 0.5807], ["Si", 0.169, 0.3361, 0.5807], ["Si", 0.3386, 0.6711, 0.5806], ["Si", 0.3324, 0.1661, 0.582], ["Si", 0.5073, 0.5054, 0.5826], ["Si", 0.6727, 0.8359, 0.5805], ["Si", 0.5057, 0.0057, 0.5792], ["Si", 0.6672, 0.332, 0.5814], ["Si", 0.8362, 0.6644, 0.5829], ["Si", 0.8368, 0.1705, 0.5804], ["C", 0.1719, 0.6716, 0.5672], ["C", 0.3372, 0.0025, 0.5673], ["C", 0.1672, 0.1678, 0.5678], ["C", 0.3379, 0.5026, 0.5683], ["C", 0.5052, 0.8371, 0.567], ["C", 0.5011, 0.3344, 0.5688], ["C", 0.6723, 0.6695, 0.5679], ["C", 0.8371, 0.003, 0.5677], ["C", 0.6708, 0.1699, 0.5667], ["C", 0.8307, 0.4992, 0.5667], ["C", 0.0018, 0.8319, 0.5677], ["C", 0.003, 0.3339, 0.5657], ["Si", 0.1683, 0.6686, 0.527], ["Si", 0.3337, 0.0004, 0.5274], ["Si", 0.1667, 0.1667, 0.5275], ["Si", 0.3344, 0.5004, 0.5277], ["Si", 0.5008, 0.8338, 0.527], ["Si", 0.5, 0.3335, 0.528], ["Si", 0.668, 0.6671, 0.5277], ["Si", 0.834, 0.0004, 0.5273], ["Si", 0.6673, 0.1675, 0.5269], ["Si", 0.8316, 0.4999, 0.5269], ["Si", 0.9999, 0.8326, 0.5277], ["Si", 0.0004, 0.3325, 0.5264], ["C", 0.1667, 0.5, 0.5138], ["C", 0.3333, 0.8333, 0.5138], ["C", 0.1667, 1.0, 0.5138], ["C", 0.3333, 0.3333, 0.5138], ["C", 0.5, 0.6667, 0.5138], ["C", 0.5, 0.1667, 0.5138], ["C", 0.6667, 0.5, 0.5138], ["C", 0.8333, 0.8333, 0.5138], ["C", 0.6667, 1.0, 0.5138], ["C", 0.8333, 0.3333, 0.5138], ["C", 0.0, 0.6667, 0.5138], ["C", 0.0, 0.1667, 0.5138], ["Si", 0.1667, 0.5, 0.4737], ["Si", 0.3333, 0.8333, 0.4737], ["Si", 0.1667, 1.0, 0.4737], ["Si", 0.3333, 0.3333, 0.4737], ["Si", 0.5, 0.6667, 0.4737], ["Si", 0.5, 0.1667, 0.4737], ["Si", 0.6667, 0.5, 0.4737], ["Si", 0.8333, 0.8333, 0.4737], ["Si", 0.6667, 1.0, 0.4737], ["Si", 0.8333, 0.3333, 0.4737], ["Si", 0.0, 0.6667, 0.4737], ["Si", 0.0, 0.1667, 0.4737], ["C", 0.1667, 0.6667, 0.4604], ["C", 0.3333, 0.0, 0.4604], ["C", 0.1667, 0.1667, 0.4604], ["C", 0.3333, 0.5, 0.4604], ["C", 0.5, 0.8333, 0.4604], ["C", 0.5, 0.3333, 0.4604], ["C", 0.6667, 0.6667, 0.4604], ["C", 0.8333, 0.0, 0.4604], ["C", 0.6667, 0.1667, 0.4604], ["C", 0.8333, 0.5, 0.4604], ["C", 0.0, 0.8333, 0.4604], ["C", 0.0, 0.3333, 0.4604], ["Si", 0.1667, 0.6667, 0.4204], ["Si", 0.3333, 0.0, 0.4204], ["Si", 0.1667, 0.1667, 0.4204], ["Si", 0.3333, 0.5, 0.4204], ["Si", 0.5, 0.8333, 0.4204], ["Si", 0.5, 0.3333, 0.4204], ["Si", 0.6667, 0.6667, 0.4204], ["Si", 0.8333, 0.0, 0.4204], ["Si", 0.6667, 0.1667, 0.4204], ["Si", 0.8333, 0.5, 0.4204], ["Si", 0.0, 0.8333, 0.4204], ["Si", 0.0, 0.3333, 0.4204], ["C", 1.0, 0.5, 0.4072], ["C", 0.1667, 0.8333, 0.4072], ["C", 0.0, 0.0, 0.4072], ["C", 0.1667, 0.3333, 0.4072], ["C", 0.3333, 0.6667, 0.4072], ["C", 0.3333, 0.1667, 0.4072], ["C", 0.5, 0.5, 0.4072], ["C", 0.6667, 0.8333, 0.4072], ["C", 0.5, 1.0, 0.4072], ["C", 0.6667, 0.3333, 0.4072], ["C", 0.8333, 0.6667, 0.4072], ["C", 0.8333, 0.1667, 0.4072], ["Si", 1.0, 0.5, 0.3671], ["Si", 0.1667, 0.8333, 0.3671], ["Si", 0.0, 0.0, 0.3671], ["Si", 0.1667, 0.3333, 0.3671], ["Si", 0.3333, 0.6667, 0.3671], ["Si", 0.3333, 0.1667, 0.3671], ["Si", 0.5, 0.5, 0.3671], ["Si", 0.6667, 0.8333, 0.3671], ["Si", 0.5, 1.0, 0.3671], ["Si", 0.6667, 0.3333, 0.3671], ["Si", 0.8333, 0.6667, 0.3671], ["Si", 0.8333, 0.1667, 0.3671], ["C", 0.1667, 0.6667, 0.3537], ["C", 0.3333, 0.0, 0.3537], ["C", 0.1667, 0.1667, 0.3537], ["C", 0.3333, 0.5, 0.3537], ["C", 0.5, 0.8333, 0.3537], ["C", 0.5, 0.3333, 0.3537], ["C", 0.6667, 0.6667, 0.3537], ["C", 0.8333, 0.0, 0.3537], ["C", 0.6667, 0.1667, 0.3537], ["C", 0.8333, 0.5, 0.3537], ["C", 0.0, 0.8333, 0.3537], ["C", 0.0, 0.3333, 0.3537], ["H", 0.1667, 0.6667, 0.3311], ["H", 0.3333, 0.0, 0.3311], ["H", 0.1667, 0.1667, 0.3311], ["H", 0.3333, 0.5, 0.3311], ["H", 0.5, 0.8333, 0.3311], ["H", 0.5, 0.3333, 0.3311], ["H", 0.6667, 0.6667, 0.3311], ["H", 0.8333, 0.0, 0.3311], ["H", 0.6667, 0.1667, 0.3311], ["H", 0.8333, 0.5, 0.3311], ["H", 0.0, 0.8333, 0.3311], ["H", 0.0, 0.3333, 0.3311], ["Si", 0.9994, 0.5033, 0.999], ["Si", 0.1679, 0.8338, 0.0011], ["Si", 0.9987, 0.0118, 0.9969], ["Si", 0.1623, 0.3382, 0.0003], ["Si", 0.3335, 0.6696, 1.0], ["Si", 0.3306, 0.1688, 0.0002], ["Si", 0.4909, 0.4974, 0.9975], ["Si", 0.6618, 0.835, 0.0011], ["Si", 0.4958, 0.003, 0.9998], ["Si", 0.663, 0.3342, 0.9997], ["Si", 0.8312, 0.6668, 0.0066], ["Si", 0.8251, 0.1683, 0.0006], ["C", 0.1643, 0.6671, 0.0138], ["C", 0.3296, 0.0016, 0.014], ["C", 0.1638, 0.1695, 0.013], ["C", 0.3319, 0.5014, 0.0135], ["C", 0.4988, 0.8366, 0.0143], ["C", 0.4979, 0.3368, 0.0123], ["C", 0.6618, 0.6652, 0.0118], ["C", 0.8307, 0.0023, 0.0125], ["C", 0.6621, 0.169, 0.0142], ["C", 0.8316, 0.5009, 0.0138], ["C", 0.9983, 0.8387, 0.0109], ["C", 0.9934, 0.3342, 0.0133], ["Si", 0.1667, 0.6664, 0.0533], ["Si", 0.3333, 0.0002, 0.0535], ["Si", 0.1659, 0.1672, 0.0529], ["Si", 0.3332, 0.4998, 0.0531], ["Si", 0.4997, 0.8344, 0.0535], ["Si", 0.4991, 0.3339, 0.0528], ["Si", 0.6645, 0.6656, 0.0536], ["Si", 0.8333, 0.0014, 0.053], ["Si", 0.6657, 0.1668, 0.0535], ["Si", 0.8333, 0.4994, 0.054], ["Si", 0.0006, 0.8354, 0.0534], ["Si", 0.9989, 0.3336, 0.0532], ["C", 0.1667, 0.5, 0.0665], ["C", 0.3333, 0.8333, 0.0665], ["C", 0.1667, 1.0, 0.0665], ["C", 0.3333, 0.3333, 0.0665], ["C", 0.5, 0.6667, 0.0665], ["C", 0.5, 0.1667, 0.0665], ["C", 0.6667, 0.5, 0.0665], ["C", 0.8333, 0.8333, 0.0665], ["C", 0.6667, 1.0, 0.0665], ["C", 0.8333, 0.3333, 0.0665], ["C", 0.0, 0.6667, 0.0665], ["C", 0.0, 0.1667, 0.0665], ["Si", 0.1667, 0.5, 0.1066], ["Si", 0.3333, 0.8333, 0.1066], ["Si", 0.1667, 1.0, 0.1066], ["Si", 0.3333, 0.3333, 0.1066], ["Si", 0.5, 0.6667, 0.1066], ["Si", 0.5, 0.1667, 0.1066], ["Si", 0.6667, 0.5, 0.1066], ["Si", 0.8333, 0.8333, 0.1066], ["Si", 0.6667, 1.0, 0.1066], ["Si", 0.8333, 0.3333, 0.1066], ["Si", 0.0, 0.6667, 0.1066], ["Si", 0.0, 0.1667, 0.1066], ["C", 0.1667, 0.6667, 0.12], ["C", 0.3333, 0.0, 0.12], ["C", 0.1667, 0.1667, 0.12], ["C", 0.3333, 0.5, 0.12], ["C", 0.5, 0.8333, 0.12], ["C", 0.5, 0.3333, 0.12], ["C", 0.6667, 0.6667, 0.12], ["C", 0.8333, 0.0, 0.12], ["C", 0.6667, 0.1667, 0.12], ["C", 0.8333, 0.5, 0.12], ["C", 0.0, 0.8333, 0.12], ["C", 0.0, 0.3333, 0.12], ["Si", 0.1667, 0.6667, 0.16], ["Si", 0.3333, 0.0, 0.16], ["Si", 0.1667, 0.1667, 0.16], ["Si", 0.3333, 0.5, 0.16], ["Si", 0.5, 0.8333, 0.16], ["Si", 0.5, 0.3333, 0.16], ["Si", 0.6667, 0.6667, 0.16], ["Si", 0.8333, 0.0, 0.16], ["Si", 0.6667, 0.1667, 0.16], ["Si", 0.8333, 0.5, 0.16], ["Si", 0.0, 0.8333, 0.16], ["Si", 0.0, 0.3333, 0.16], ["C", 1.0, 0.5, 0.1732], ["C", 0.1667, 0.8333, 0.1732], ["C", 0.0, 0.0, 0.1732], ["C", 0.1667, 0.3333, 0.1732], ["C", 0.3333, 0.6667, 0.1732], ["C", 0.3333, 0.1667, 0.1732], ["C", 0.5, 0.5, 0.1732], ["C", 0.6667, 0.8333, 0.1732], ["C", 0.5, 1.0, 0.1732], ["C", 0.6667, 0.3333, 0.1732], ["C", 0.8333, 0.6667, 0.1732], ["C", 0.8333, 0.1667, 0.1732], ["Si", 1.0, 0.5, 0.2133], ["Si", 0.1667, 0.8333, 0.2133], ["Si", 0.0, 0.0, 0.2133], ["Si", 0.1667, 0.3333, 0.2133], ["Si", 0.3333, 0.6667, 0.2133], ["Si", 0.3333, 0.1667, 0.2133], ["Si", 0.5, 0.5, 0.2133], ["Si", 0.6667, 0.8333, 0.2133], ["Si", 0.5, 1.0, 0.2133], ["Si", 0.6667, 0.3333, 0.2133], ["Si", 0.8333, 0.6667, 0.2133], ["Si", 0.8333, 0.1667, 0.2133], ["C", 0.1667, 0.6667, 0.2267], ["C", 0.3333, 0.0, 0.2267], ["C", 0.1667, 0.1667, 0.2267], ["C", 0.3333, 0.5, 0.2267], ["C", 0.5, 0.8333, 0.2267], ["C", 0.5, 0.3333, 0.2267], ["C", 0.6667, 0.6667, 0.2267], ["C", 0.8333, 0.0, 0.2267], ["C", 0.6667, 0.1667, 0.2267], ["C", 0.8333, 0.5, 0.2267], ["C", 0.0, 0.8333, 0.2267], ["C", 0.0, 0.3333, 0.2267], ["H", 0.1667, 0.6667, 0.2493], ["H", 0.3333, 0.0, 0.2493], ["H", 0.1667, 0.1667, 0.2493], ["H", 0.3333, 0.5, 0.2493], ["H", 0.5, 0.8333, 0.2493], ["H", 0.5, 0.3333, 0.2493], ["H", 0.6667, 0.6667, 0.2493], ["H", 0.8333, 0.0, 0.2493], ["H", 0.6667, 0.1667, 0.2493], ["H", 0.8333, 0.5, 0.2493], ["H", 0.0, 0.8333, 0.2493], ["H", 0.0, 0.3333, 0.2493], ["O", 0.7152, 0.0251, 0.876], ["N", 0.0102, 0.4462, 0.6602], ["O", 0.0877, 0.2046, 0.7054], ["O", 0.361, 0.6942, 0.6151], ["Al", 0.6133, 0.1675, 0.6398], ["O", 0.23, 0.2037, 0.81], ["N", 0.958, 0.9679, 0.7741], ["O", 0.2151, 0.1073, 0.7513], ["Al", 0.8307, 0.0359, 0.8474], ["O", 0.5284, 0.0121, 0.615], ["O", 0.5637, 0.8579, 0.9212], ["O", 0.412, 0.298, 0.7131], ["O", 0.6504, 0.8321, 0.9663], ["Ba", 0.0149, 0.9618, 0.9032], ["Al", 0.0642, 0.2051, 0.9415], ["Al", 0.1267, 0.1578, 0.7787], ["Al", 0.8394, 0.9638, 0.74], ["Al", 0.9999, 0.3454, 0.6286], ["Al", 0.3348, 0.8738, 0.7494], ["Al", 0.0133, 0.6237, 0.8614], ["Al", 0.068, 0.9259, 0.748], ["O", 0.7324, 0.6918, 0.8106], ["Al", 0.847, 0.3427, 0.6812], ["Ba", 0.3282, 0.5227, 0.6575], ["Al", 0.2398, 0.2466, 0.7279], ["O", 0.2099, 0.1267, 0.6675], ["O", 0.0264, 0.8718, 0.6611], ["N", 0.5316, 0.3938, 0.9033], ["Al", 0.3284, 0.5225, 0.7622], ["O", 0.4587, 0.9808, 0.7786], ["Al", 0.3955, 0.2409, 0.6744], ["Ba", 0.4309, 0.1016, 0.8327], ["O", 0.9315, 0.1775, 0.9157], ["Al", 0.5625, 0.4696, 0.7277], ["N", 0.3719, 0.719, 0.7564], ["Al", 0.1711, 0.6649, 0.9508], ["O", 0.1812, 0.8338, 0.966], ["O", 0.1499, 0.3397, 0.9665], ["O", 0.2134, 0.7033, 0.9142], ["Al", 0.6366, 0.981, 0.9502], ["O", 0.4829, 0.5048, 0.9622], ["O", 0.6661, 0.3191, 0.6168], ["Al", 0.7763, 0.7156, 0.8495], ["O", 0.4559, 0.1217, 0.6632], ["O", 0.3351, 0.1622, 0.9659], ["Al", 0.5382, 0.8994, 0.8864], ["O", 0.1586, 0.4261, 0.8146], ["O", 0.7311, 0.5977, 0.7154], ["N", 0.1742, 0.3369, 0.7544], ["O", 0.5227, 0.5189, 0.6167], ["N", 0.5116, 0.862, 0.6669], ["N", 0.955, 0.9017, 0.7164], ["Al", 0.603, 0.5094, 0.7934], ["Al", 0.0062, 0.281, 0.7295], ["O", 0.6844, 0.3464, 0.9659], ["Al", 0.4994, 0.8407, 0.7857], ["O", 0.1509, 0.8206, 0.7488], ["O", 0.7964, 0.3321, 0.9126], ["O", 0.9202, 0.378, 0.7171], ["Al", 0.5379, 0.7516, 0.7358], ["Al", 0.2645, 0.8671, 0.8931], ["O", 0.946, 0.4958, 0.8304], ["O", 0.1767, 0.8532, 0.6163], ["N", 0.8346, 0.6508, 0.62], ["N", 0.9958, 0.509, 0.9628], ["Al", 0.8629, 0.836, 0.64], ["Al", 0.4593, 0.6658, 0.8445], ["O", 0.608, 0.4317, 0.7612], ["Ba", 0.6537, 0.2065, 0.7471], ["Al", 0.2928, 0.3843, 0.8182], ["O", 0.7043, 0.2855, 0.8636], ["Al", 0.8323, 0.3474, 0.9494], ["N", 0.6863, 0.8669, 0.713], ["Al", 0.2614, 0.5909, 0.8943], ["Al", 0.166, 0.9972, 0.6349], ["O", 0.9395, 0.2291, 0.8561], ["Al", 0.7631, 0.4311, 0.8396], ["Al", 0.0398, 0.4028, 0.8404], ["O", 0.9939, 0.4927, 0.6099], ["O", 0.6735, 0.8438, 0.6157], ["Al", 0.7706, 0.7608, 0.6993], ["O", 0.1318, 0.8058, 0.867], ["O", 0.4626, 0.5599, 0.7336], ["O", 0.4659, 0.7761, 0.8188], ["O", 0.8855, 0.9053, 0.8539], ["N", 0.4943, 0.0095, 0.9638], ["O", 0.7198, 0.7061, 0.6636], ["O", 0.4387, 0.9846, 0.8804], ["Al", 0.6935, 0.3968, 0.8922], ["O", 0.9984, 0.0349, 0.9626], ["O", 0.4983, 0.4179, 0.6652], ["Al", 0.6533, 0.5329, 0.6446], ["O", 0.8695, 0.9881, 0.6651], ["O", 0.0001, 0.9828, 0.6157], ["O", 0.855, 0.1337, 0.7446], ["O", 0.3972, 0.729, 0.8726], ["O", 0.6172, 0.3939, 0.8182], ["O", 0.2472, 0.9752, 0.9179], ["Al", 0.3316, 0.0096, 0.9504], ["Al", 0.5159, 0.8474, 0.6294], ["N", 0.8191, 0.5807, 0.8673], ["N", 0.7022, 0.1502, 0.6763], ["Al", 0.8343, 0.2136, 0.8888], ["O", 0.1545, 0.3453, 0.6155], ["O", 0.4286, 0.9786, 0.7194], ["O", 0.3117, 0.1471, 0.6159], ["O", 0.6098, 0.6779, 0.8646], ["O", 0.8031, 0.164, 0.9647], ["O", 0.7605, 0.9948, 0.8142], ["Ba", 0.0135, 0.6649, 0.7035], ["Al", 0.707, 0.9707, 0.6785], ["O", 0.6531, 0.8333, 0.7685], ["Al", 0.4865, 0.5109, 0.8834], ["Al", 0.4723, 0.6731, 0.9427], ["Al", 0.3865, 0.3716, 0.9296], ["O", 0.1018, 0.5169, 0.872], ["O", 0.7799, 0.4678, 0.6656], ["Al", 0.9113, 0.5382, 0.6374], ["Al", 0.0332, 0.0266, 0.684], ["Al", 0.7915, 0.8731, 0.7952], ["O", 0.8442, 0.19, 0.6152], ["Al", 0.4924, 0.0052, 0.6846], ["N", 0.3326, 0.6719, 0.9648], ["N", 0.3817, 0.5383, 0.9125], ["O", 0.3744, 0.4709, 0.8509], ["O", 0.4285, 0.5023, 0.7928], ["O", 0.2118, 0.2281, 0.9216]]}, "structure_after_r2scan": {"lattice_angstrom": [[9.228, 5.328, 0.0], [-9.228, 5.328, 0.0], [0.0, 0.0, 47.218]], "sites_fractional": [["Si", 0.0024, 0.5006, 0.5758], ["Si", 0.1732, 0.8354, 0.5814], ["Si", 0.0037, 0.9962, 0.5809], ["Si", 0.1701, 0.3336, 0.5802], ["Si", 0.3397, 0.6693, 0.5805], ["Si", 0.3341, 0.1641, 0.5817], ["Si", 0.5089, 0.5033, 0.5822], ["Si", 0.6735, 0.8336, 0.5805], ["Si", 0.5069, 0.0028, 0.5792], ["Si", 0.6673, 0.33, 0.5812], ["Si", 0.8386, 0.6623, 0.5826], ["Si", 0.8365, 0.1695, 0.5804], ["C", 0.1726, 0.6691, 0.567], ["C", 0.3391, 0.0009, 0.5672], ["C", 0.1683, 0.1657, 0.5678], ["C", 0.3389, 0.5009, 0.5683], ["C", 0.5059, 0.8349, 0.5669], ["C", 0.5017, 0.3328, 0.5685], ["C", 0.6739, 0.6679, 0.5678], ["C", 0.8386, 0.0022, 0.5682], ["C", 0.6709, 0.1679, 0.5667], ["C", 0.8322, 0.4971, 0.5666], ["C", 0.0034, 0.8306, 0.5675], ["C", 0.0035, 0.3323, 0.5659], ["Si", 0.1684, 0.6681, 0.527], ["Si", 0.3342, 0.0002, 0.5273], ["Si", 0.1668, 0.1663, 0.5275], ["Si", 0.3346, 0.5001, 0.5277], ["Si", 0.5009, 0.8334, 0.527], ["Si", 0.5001, 0.3331, 0.5279], ["Si", 0.6683, 0.6669, 0.5277], ["Si", 0.8344, 0.0004, 0.5275], ["Si", 0.6674, 0.1672, 0.5269], ["Si", 0.8318, 0.4996, 0.5269], ["Si", 0.0001, 0.8323, 0.5276], ["Si", 0.0003, 0.3321, 0.5265], ["C", 0.1667, 0.5, 0.5138], ["C", 0.3333, 0.8333, 0.5138], ["C", 0.1667, 1.0, 0.5138], ["C", 0.3333, 0.3333, 0.5138], ["C", 0.5, 0.6667, 0.5138], ["C", 0.5, 0.1667, 0.5138], ["C", 0.6667, 0.5, 0.5138], ["C", 0.8333, 0.8333, 0.5138], ["C", 0.6667, 1.0, 0.5138], ["C", 0.8333, 0.3333, 0.5138], ["C", 0.0, 0.6667, 0.5138], ["C", 0.0, 0.1667, 0.5138], ["Si", 0.1667, 0.5, 0.4737], ["Si", 0.3333, 0.8333, 0.4737], ["Si", 0.1667, 1.0, 0.4737], ["Si", 0.3333, 0.3333, 0.4737], ["Si", 0.5, 0.6667, 0.4737], ["Si", 0.5, 0.1667, 0.4737], ["Si", 0.6667, 0.5, 0.4737], ["Si", 0.8333, 0.8333, 0.4737], ["Si", 0.6667, 1.0, 0.4737], ["Si", 0.8333, 0.3333, 0.4737], ["Si", 0.0, 0.6667, 0.4737], ["Si", 0.0, 0.1667, 0.4737], ["C", 0.1667, 0.6667, 0.4604], ["C", 0.3333, 0.0, 0.4604], ["C", 0.1667, 0.1667, 0.4604], ["C", 0.3333, 0.5, 0.4604], ["C", 0.5, 0.8333, 0.4604], ["C", 0.5, 0.3333, 0.4604], ["C", 0.6667, 0.6667, 0.4604], ["C", 0.8333, 0.0, 0.4604], ["C", 0.6667, 0.1667, 0.4604], ["C", 0.8333, 0.5, 0.4604], ["C", 0.0, 0.8333, 0.4604], ["C", 0.0, 0.3333, 0.4604], ["Si", 0.1667, 0.6667, 0.4204], ["Si", 0.3333, 0.0, 0.4204], ["Si", 0.1667, 0.1667, 0.4204], ["Si", 0.3333, 0.5, 0.4204], ["Si", 0.5, 0.8333, 0.4204], ["Si", 0.5, 0.3333, 0.4204], ["Si", 0.6667, 0.6667, 0.4204], ["Si", 0.8333, 0.0, 0.4204], ["Si", 0.6667, 0.1667, 0.4204], ["Si", 0.8333, 0.5, 0.4204], ["Si", 0.0, 0.8333, 0.4204], ["Si", 0.0, 0.3333, 0.4204], ["C", 1.0, 0.5, 0.4072], ["C", 0.1667, 0.8333, 0.4072], ["C", 0.0, 0.0, 0.4072], ["C", 0.1667, 0.3333, 0.4072], ["C", 0.3333, 0.6667, 0.4072], ["C", 0.3333, 0.1667, 0.4072], ["C", 0.5, 0.5, 0.4072], ["C", 0.6667, 0.8333, 0.4072], ["C", 0.5, 1.0, 0.4072], ["C", 0.6667, 0.3333, 0.4072], ["C", 0.8333, 0.6667, 0.4072], ["C", 0.8333, 0.1667, 0.4072], ["Si", 1.0, 0.5, 0.3671], ["Si", 0.1667, 0.8333, 0.3671], ["Si", 0.0, 0.0, 0.3671], ["Si", 0.1667, 0.3333, 0.3671], ["Si", 0.3333, 0.6667, 0.3671], ["Si", 0.3333, 0.1667, 0.3671], ["Si", 0.5, 0.5, 0.3671], ["Si", 0.6667, 0.8333, 0.3671], ["Si", 0.5, 1.0, 0.3671], ["Si", 0.6667, 0.3333, 0.3671], ["Si", 0.8333, 0.6667, 0.3671], ["Si", 0.8333, 0.1667, 0.3671], ["C", 0.1667, 0.6667, 0.3537], ["C", 0.3333, 0.0, 0.3537], ["C", 0.1667, 0.1667, 0.3537], ["C", 0.3333, 0.5, 0.3537], ["C", 0.5, 0.8333, 0.3537], ["C", 0.5, 0.3333, 0.3537], ["C", 0.6667, 0.6667, 0.3537], ["C", 0.8333, 0.0, 0.3537], ["C", 0.6667, 0.1667, 0.3537], ["C", 0.8333, 0.5, 0.3537], ["C", 0.0, 0.8333, 0.3537], ["C", 0.0, 0.3333, 0.3537], ["H", 0.1667, 0.6667, 0.3311], ["H", 0.3333, 0.0, 0.3311], ["H", 0.1667, 0.1667, 0.3311], ["H", 0.3333, 0.5, 0.3311], ["H", 0.5, 0.8333, 0.3311], ["H", 0.5, 0.3333, 0.3311], ["H", 0.6667, 0.6667, 0.3311], ["H", 0.8333, 0.0, 0.3311], ["H", 0.6667, 0.1667, 0.3311], ["H", 0.8333, 0.5, 0.3311], ["H", 0.0, 0.8333, 0.3311], ["H", 0.0, 0.3333, 0.3311], ["Si", 0.9973, 0.5005, 0.9986], ["Si", 0.166, 0.8311, 0.0006], ["Si", 0.9974, 0.0069, 0.9972], ["Si", 0.1588, 0.3324, 0.9992], ["Si", 0.3313, 0.6658, 0.9995], ["Si", 0.3291, 0.1666, 0.9997], ["Si", 0.4905, 0.4948, 0.998], ["Si", 0.66, 0.8322, 0.0009], ["Si", 0.4933, 0.0009, 0.999], ["Si", 0.6625, 0.332, 0.9995], ["Si", 0.8301, 0.6651, 0.0065], ["Si", 0.824, 0.1642, 0.0001], ["C", 0.1629, 0.6648, 0.0135], ["C", 0.3279, 0.9997, 0.0136], ["C", 0.1632, 0.1671, 0.0129], ["C", 0.329, 0.4974, 0.013], ["C", 0.4966, 0.8342, 0.0139], ["C", 0.4969, 0.3337, 0.0122], ["C", 0.6607, 0.6634, 0.012], ["C", 0.8292, 0.9991, 0.0124], ["C", 0.6612, 0.1661, 0.0137], ["C", 0.8302, 0.4992, 0.0137], ["C", 0.9975, 0.8359, 0.0112], ["C", 0.9923, 0.3315, 0.0129], ["Si", 0.1664, 0.6659, 0.0532], ["Si", 0.3331, 0.9999, 0.0533], ["Si", 0.1659, 0.1669, 0.0528], ["Si", 0.3323, 0.4987, 0.0528], ["Si", 0.4993, 0.8342, 0.0532], ["Si", 0.4988, 0.3331, 0.0527], ["Si", 0.6646, 0.6654, 0.0537], ["Si", 0.833, 0.001, 0.0529], ["Si", 0.6653, 0.1661, 0.0532], ["Si", 0.8331, 0.4992, 0.0539], ["Si", 0.0004, 0.8347, 0.0534], ["Si", 0.9986, 0.333, 0.0529], ["C", 0.1667, 0.5, 0.0665], ["C", 0.3333, 0.8333, 0.0665], ["C", 0.1667, 1.0, 0.0665], ["C", 0.3333, 0.3333, 0.0665], ["C", 0.5, 0.6667, 0.0665], ["C", 0.5, 0.1667, 0.0665], ["C", 0.6667, 0.5, 0.0665], ["C", 0.8333, 0.8333, 0.0665], ["C", 0.6667, 1.0, 0.0665], ["C", 0.8333, 0.3333, 0.0665], ["C", 0.0, 0.6667, 0.0665], ["C", 0.0, 0.1667, 0.0665], ["Si", 0.1667, 0.5, 0.1066], ["Si", 0.3333, 0.8333, 0.1066], ["Si", 0.1667, 1.0, 0.1066], ["Si", 0.3333, 0.3333, 0.1066], ["Si", 0.5, 0.6667, 0.1066], ["Si", 0.5, 0.1667, 0.1066], ["Si", 0.6667, 0.5, 0.1066], ["Si", 0.8333, 0.8333, 0.1066], ["Si", 0.6667, 1.0, 0.1066], ["Si", 0.8333, 0.3333, 0.1066], ["Si", 0.0, 0.6667, 0.1066], ["Si", 0.0, 0.1667, 0.1066], ["C", 0.1667, 0.6667, 0.12], ["C", 0.3333, 0.0, 0.12], ["C", 0.1667, 0.1667, 0.12], ["C", 0.3333, 0.5, 0.12], ["C", 0.5, 0.8333, 0.12], ["C", 0.5, 0.3333, 0.12], ["C", 0.6667, 0.6667, 0.12], ["C", 0.8333, 0.0, 0.12], ["C", 0.6667, 0.1667, 0.12], ["C", 0.8333, 0.5, 0.12], ["C", 0.0, 0.8333, 0.12], ["C", 0.0, 0.3333, 0.12], ["Si", 0.1667, 0.6667, 0.16], ["Si", 0.3333, 0.0, 0.16], ["Si", 0.1667, 0.1667, 0.16], ["Si", 0.3333, 0.5, 0.16], ["Si", 0.5, 0.8333, 0.16], ["Si", 0.5, 0.3333, 0.16], ["Si", 0.6667, 0.6667, 0.16], ["Si", 0.8333, 0.0, 0.16], ["Si", 0.6667, 0.1667, 0.16], ["Si", 0.8333, 0.5, 0.16], ["Si", 0.0, 0.8333, 0.16], ["Si", 0.0, 0.3333, 0.16], ["C", 1.0, 0.5, 0.1732], ["C", 0.1667, 0.8333, 0.1732], ["C", 0.0, 0.0, 0.1732], ["C", 0.1667, 0.3333, 0.1732], ["C", 0.3333, 0.6667, 0.1732], ["C", 0.3333, 0.1667, 0.1732], ["C", 0.5, 0.5, 0.1732], ["C", 0.6667, 0.8333, 0.1732], ["C", 0.5, 1.0, 0.1732], ["C", 0.6667, 0.3333, 0.1732], ["C", 0.8333, 0.6667, 0.1732], ["C", 0.8333, 0.1667, 0.1732], ["Si", 1.0, 0.5, 0.2133], ["Si", 0.1667, 0.8333, 0.2133], ["Si", 0.0, 0.0, 0.2133], ["Si", 0.1667, 0.3333, 0.2133], ["Si", 0.3333, 0.6667, 0.2133], ["Si", 0.3333, 0.1667, 0.2133], ["Si", 0.5, 0.5, 0.2133], ["Si", 0.6667, 0.8333, 0.2133], ["Si", 0.5, 1.0, 0.2133], ["Si", 0.6667, 0.3333, 0.2133], ["Si", 0.8333, 0.6667, 0.2133], ["Si", 0.8333, 0.1667, 0.2133], ["C", 0.1667, 0.6667, 0.2267], ["C", 0.3333, 0.0, 0.2267], ["C", 0.1667, 0.1667, 0.2267], ["C", 0.3333, 0.5, 0.2267], ["C", 0.5, 0.8333, 0.2267], ["C", 0.5, 0.3333, 0.2267], ["C", 0.6667, 0.6667, 0.2267], ["C", 0.8333, 0.0, 0.2267], ["C", 0.6667, 0.1667, 0.2267], ["C", 0.8333, 0.5, 0.2267], ["C", 0.0, 0.8333, 0.2267], ["C", 0.0, 0.3333, 0.2267], ["H", 0.1667, 0.6667, 0.2493], ["H", 0.3333, 0.0, 0.2493], ["H", 0.1667, 0.1667, 0.2493], ["H", 0.3333, 0.5, 0.2493], ["H", 0.5, 0.8333, 0.2493], ["H", 0.5, 0.3333, 0.2493], ["H", 0.6667, 0.6667, 0.2493], ["H", 0.8333, 0.0, 0.2493], ["H", 0.6667, 0.1667, 0.2493], ["H", 0.8333, 0.5, 0.2493], ["H", 0.0, 0.8333, 0.2493], ["H", 0.0, 0.3333, 0.2493], ["O", 0.7017, 0.0037, 0.8734], ["N", 0.0289, 0.4498, 0.6604], ["O", 0.1076, 0.195, 0.7059], ["O", 0.3628, 0.6913, 0.6151], ["Al", 0.6379, 0.1675, 0.6384], ["O", 0.2435, 0.1854, 0.8121], ["N", 0.9782, 0.9567, 0.7759], ["O", 0.234, 0.1008, 0.7524], ["Al", 0.8089, 0.0102, 0.8443], ["O", 0.5345, 0.0083, 0.6148], ["O", 0.5556, 0.8513, 0.9208], ["O", 0.4299, 0.2864, 0.7127], ["O", 0.6442, 0.8263, 0.966], ["Ba", 0.112, 0.065, 0.8809], ["Al", 0.0592, 0.1805, 0.9407], ["Al", 0.1426, 0.147, 0.7797], ["Al", 0.8534, 0.9467, 0.7414], ["Al", 0.0063, 0.3457, 0.6285], ["Al", 0.3649, 0.8668, 0.7504], ["Al", 0.0108, 0.5999, 0.8613], ["Al", 0.0898, 0.9175, 0.7491], ["O", 0.7439, 0.6659, 0.8105], ["Al", 0.8658, 0.3379, 0.6812], ["Ba", 0.3397, 0.514, 0.6559], ["Al", 0.2602, 0.2389, 0.7286], ["O", 0.2242, 0.1128, 0.6678], ["O", 0.0372, 0.8595, 0.6612], ["N", 0.5332, 0.379, 0.9042], ["Al", 0.3484, 0.5151, 0.7625], ["O", 0.4937, 0.9763, 0.7792], ["Al", 0.4105, 0.2323, 0.6739], ["Ba", 0.4411, 0.072, 0.8273], ["O", 0.9355, 0.1555, 0.9123], ["Al", 0.5805, 0.4587, 0.7268], ["N", 0.4018, 0.7146, 0.7572], ["Al", 0.1675, 0.6596, 0.9505], ["O", 0.1785, 0.8292, 0.9654], ["O", 0.1406, 0.3228, 0.9654], ["O", 0.2082, 0.6905, 0.9134], ["Al", 0.6293, 0.9738, 0.9499], ["O", 0.4852, 0.5019, 0.9626], ["O", 0.6639, 0.3164, 0.6164], ["Al", 0.7804, 0.6955, 0.8495], ["O", 0.4791, 0.1212, 0.663], ["O", 0.3342, 0.1611, 0.9651], ["Al", 0.5267, 0.8847, 0.8859], ["O", 0.1622, 0.3966, 0.8155], ["O", 0.7498, 0.5872, 0.7148], ["N", 0.1924, 0.328, 0.7551], ["O", 0.5273, 0.515, 0.6164], ["N", 0.5243, 0.8575, 0.6672], ["N", 0.9733, 0.8902, 0.7176], ["Al", 0.6143, 0.4876, 0.7929], ["Al", 0.0251, 0.2685, 0.7302], ["O", 0.6849, 0.3429, 0.9657], ["Al", 0.5464, 0.8435, 0.7877], ["O", 0.1802, 0.8182, 0.7499], ["O", 0.7952, 0.3115, 0.9126], ["O", 0.9402, 0.367, 0.7172], ["Al", 0.5586, 0.7385, 0.7358], ["Al", 0.2503, 0.8513, 0.8926], ["O", 0.9473, 0.4712, 0.8303], ["O", 0.1802, 0.8466, 0.6157], ["N", 0.8408, 0.6468, 0.6197], ["N", 0.993, 0.5048, 0.9623], ["Al", 0.8747, 0.827, 0.6405], ["Al", 0.4626, 0.6479, 0.845], ["O", 0.6244, 0.4183, 0.7603], ["Ba", 0.6794, 0.2015, 0.7461], ["Al", 0.3064, 0.3691, 0.8185], ["O", 0.7071, 0.263, 0.864], ["Al", 0.8306, 0.3398, 0.9494], ["N", 0.7042, 0.8569, 0.7129], ["Al", 0.2624, 0.5779, 0.8947], ["Al", 0.1739, 0.9907, 0.6346], ["O", 0.9325, 0.2002, 0.8537], ["Al", 0.7637, 0.4063, 0.8393], ["Al", 0.0423, 0.3803, 0.8404], ["O", 0.9972, 0.4907, 0.6102], ["O", 0.6739, 0.8397, 0.6155], ["Al", 0.7884, 0.751, 0.6991], ["O", 0.1251, 0.7847, 0.8648], ["O", 0.4784, 0.5458, 0.7334], ["O", 0.4653, 0.745, 0.8173], ["O", 0.8797, 0.8897, 0.8472], ["N", 0.4883, 0.0058, 0.9628], ["O", 0.7296, 0.6969, 0.6636], ["O", 0.4236, 0.9646, 0.8785], ["Al", 0.6924, 0.3768, 0.8923], ["O", 0.9975, 0.0232, 0.9631], ["O", 0.5087, 0.4099, 0.6647], ["Al", 0.661, 0.5241, 0.6435], ["O", 0.8849, 0.9775, 0.6661], ["O", 0.0051, 0.9763, 0.616], ["O", 0.8756, 0.1203, 0.7453], ["O", 0.396, 0.7115, 0.872], ["O", 0.6212, 0.3635, 0.8167], ["O", 0.2378, 0.9677, 0.9162], ["Al", 0.3231, 0.0044, 0.9491], ["Al", 0.5191, 0.8432, 0.6296], ["N", 0.8161, 0.5547, 0.8667], ["N", 0.723, 0.1447, 0.6758], ["Al", 0.8282, 0.1916, 0.8876], ["O", 0.1554, 0.339, 0.6151], ["O", 0.4545, 0.9757, 0.7201], ["O", 0.3137, 0.1431, 0.6156], ["O", 0.6157, 0.6634, 0.8646], ["O", 0.8001, 0.1563, 0.9639], ["O", 0.7354, 0.9605, 0.8105], ["Ba", 0.0372, 0.6583, 0.7044], ["Al", 0.7204, 0.9598, 0.6787], ["O", 0.6831, 0.8113, 0.7673], ["Al", 0.4937, 0.5004, 0.8847], ["Al", 0.4704, 0.6666, 0.9431], ["Al", 0.3922, 0.3666, 0.9312], ["O", 0.1016, 0.4935, 0.8722], ["O", 0.7929, 0.4592, 0.6651], ["Al", 0.9272, 0.5449, 0.6382], ["Al", 0.0489, 0.0161, 0.6851], ["Al", 0.8118, 0.8519, 0.7966], ["O", 0.8404, 0.1935, 0.6158], ["Al", 0.5136, 0.0054, 0.6847], ["N", 0.3282, 0.6652, 0.9642], ["N", 0.3882, 0.532, 0.9129], ["O", 0.3808, 0.4528, 0.8518], ["O", 0.4408, 0.4815, 0.7929], ["O", 0.2177, 0.2289, 0.9211]]}, "definitions": "The barrier for holes is the channel's valence edge less the insulator's, and that for electrons is the insulator's conduction edge less the channel's. By our own rule, the glass's valence edge passes over one filled level for every 20 anions, which in oxides usually puts it 0.2 to 0.7 eV under the highest, and with nitrogen can put it further. Its conduction edge passes over up to as many empty levels that are spread over fewer than ten atoms.", "run_times": ["r²SCAN and HSE06 on the channel's crystal (8 atoms): 8 s on 16 vCPUs (Intel Xeon).", "melt, quench and vibrations of the glass with PET-MAD, 6 runs (123 atoms): 1,304 to 2,643 s each on 4 vCPUs (AMD EPYC, Intel Xeon).", "r²SCAN relaxation of the glass in the DFT code, 6 runs (123 atoms): 203 to 426 s each on 16 vCPUs (AMD EPYC, Intel Xeon).", "levels of the glass in the DFT code, once with HSE06 and twice with dielectric-dependent PBE0, 6 runs (123 atoms): 145 to 244 s each on 16 vCPUs (AMD EPYC).", "melt and quench of the insulator on the channel with PET-MAD, 10 runs (295 atoms): 1,036 to 1,974 s each on 16 vCPUs (AMD EPYC, Intel Xeon).", "r²SCAN relaxation of the stack in the DFT code, 10 runs (391 atoms): 202 to 353 s each on 16 vCPUs (AMD EPYC, Intel Xeon)."]}